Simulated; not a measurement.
{"formula": "Rb2MgBe2Se4", "space_group": "C2/m", "property": "effective masses", "method": {"name": "r²SCAN without spin–orbit coupling or phonons, as the bare bands' conductivity masses, averaged over each edge's carriers at 300 K", "program": "The DFT code and BoltzTraP2 26.3.1", "known_error": "In our tests against HSE06 with spin–orbit coupling, r²SCAN's mean masses were 8% off for the electrons of 12 semiconductors and 13% off for the holes of nine, which were mostly too light."}, "notes": ["A carrier's mass is the harmonic mean over directions.", "The distance to the next band is the least at one k-point, among the states within 0.1 eV of the edge.", "The remaining notes are on the crystal's structure and ground state.", "The gap in r²SCAN is typically 20 to 30% too narrow, by our tests."], "structure": {"cell": {"a": 15.083, "b": 3.852, "c": 7.878, "beta": 108.5}, "sites": [["Rb", "4i", 0.127, 0, 0.5336], ["Mg", "2a", 0, 0, 0], ["Be", "4i", 0.3252, 0, 0.024], ["Se", "4i", 0.2065, 0, 0.1529], ["Se", "4i", 0.4688, 0, 0.2099]], "relaxed_in": "r²SCAN", "starting_structure": "a calculated one from the Alexandria database"}, "values": {"electron_mass_mₑ": 0.46, "electron_masses_by_direction_mₑ": {"along b": 0.34, "at 2° from a": 0.43, "at 2° from the normal to the ab plane": 0.85}, "electron_density_of_states_mass_mₑ": 0.6, "effective_density_of_conduction_states_at_300_K_per_cm3": 1.2e+19, "conduction_bottom_at": "Γ", "distance_to_the_next_conduction_band_eV": 0.2, "hole_mass_mₑ": 0.91, "hole_masses_by_direction_mₑ": {"along b": 0.31, "at 4° from the normal to the bc plane": 14, "at 4° from c": 33}, "hole_density_of_states_mass_mₑ": 4.2, "effective_density_of_valence_states_at_300_K_per_cm3": 2.1e+20, "valence_top_at": "Γ", "distance_to_the_next_valence_band_eV": 0.09}, "ground_state": {"method": "r²SCAN", "program": "dft", "energy_above_hull_meV_per_atom": 31, "magnetic_order": "none"}, "run_times": {"this_property": ["r²SCAN single point with band energies, 2 runs (9 atoms, 48 k-points): 8 s (bands at 1 k-point) and 17 s (bands at 86 k-points) on 4 vCPUs (Intel Xeon).", "r²SCAN single point with band energies, 4 runs (9 atoms, 48 k-points): from 5 s (bands at 280 k-points) to 18 s (bands at 320 k-points) on 16 vCPUs, summing to 41 s.", "BoltzTraP2, band interpolation and Boltzmann transport (9 atoms, 5 bands, 593 irreducible k-points): 6 s on 4 vCPUs (AMD EPYC).", "Together these used 13 vCPU-minutes."]}}